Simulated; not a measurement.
{"formula": "NaSiBO4", "space_group": "P6_3", "property": "large polarons", "method": {"name": "r²SCAN, by Fröhlich's model and Feynman's solution of it, from the band masses, the Born charges and the vibrations at Γ", "program": "dft", "known_error": "In our tests on six simple semiconductors and halides, the electrons' coupling lay within 20% of the value that follows from measurements in five (listed by Devreese, arXiv:cond-mat/0004497) and was half of it in CuCl (whose measured phonon we took from memory), and holes, edges of d or f bands and compounds of Pb, Bi or Po weren't tested."}, "notes": ["Masses are in electron masses, at the polar phonons' energy from each band edge, and α is the Fröhlich coupling. The model leaves out short-range forces, which can trap a carrier whatever its α.", "The remaining notes are on the crystal's structure and ground state.", "A real form can lie above another if it is made at high pressure or temperature. DFT can also misrank two forms, as r²SCAN puts rutile above anatase, and hcp Co above bcc.", "The gap in r²SCAN is typically 20 to 30% too narrow, by our tests."], "caution": "Some of these results are doubtful; see the notes after them.", "structure": {"cell": {"a": 8.031, "c": 7.693}, "sites": [["Na", "2a", 0, 0, 0], ["Na", "2b", "1/3", "2/3", 0.0326], ["Na", "2b", "1/3", "2/3", 0.464], ["Si", "6c", 0.0221, 0.339, 0.7187], ["B", "6c", 0.0184, 0.3383, 0.3387], ["O", "6c", 0.0731, 0.5295, 0.2642], ["O", "6c", 0.0933, 0.3677, 0.5184], ["O", "6c", 0.1127, 0.2521, 0.2401], ["O", "6c", 0.1903, 0.7902, 0.8401]], "relaxed_in": "r²SCAN", "starting_structure": "a calculated one from the Materials Project"}, "values": {"electron_frohlich_coupling": 2.42, "electron_polaron_binding_meV": 203, "electron_polaron_mass_m_e": 0.85, "hole_frohlich_coupling": 5.67, "hole_polaron_binding_meV": null, "hole_polaron_mass_m_e": null, "mean_longitudinal_polar_phonon_meV": 81}, "ground_state": {"method": "r²SCAN", "program": "dft", "energy_above_hull_meV_per_atom": 9, "magnetic_order": "none"}, "notes_on_the_results": {"notes": ["ε∞ is 2.53 and ε₀ is 6.43, and 1/ε∞ − 1/ε₀, as a mean over directions, is 0.239. The longitudinal polar modes that screen most lie between 22 and 146 meV. One mean stands for them only roughly.", "Electrons, at Γ: the conductivity mass is 0.53, and α uses ⟨√m⟩² = 0.53. Summed over the polar modes, α is 2.42, and with a mean phonon of 81 meV the length √(ħ/2mω) is 9.4 Å. The polaron is bound by 203 meV, and its mass is 0.85.", "Holes, at Γ: the conductivity mass is 2.5, and α uses ⟨√m⟩² = 2.9. Summed over the polar modes, α is 5.67, and with a mean phonon of 81 meV the length √(ħ/2mω) is 4.0 Å. The polaron is bound by 511 meV, and its mass is 38. With the band's anisotropy, the coupling is taken to add to the polaron's mass as α = 7.10 would in a round band. By direction and band, the masses run from about 1.1 to 5.4 or more, so one mass stands for them only roughly. The polaron's binding and mass count as no value, since so strongly coupled a carrier may well trap itself and hop, which a large polaron's model doesn't describe.", "The remaining notes are on the crystal's structure and ground state.", "The crystal lies 9 meV per atom above another structure of this formula, in space group P2_1/c."]}, "run_times": {"this_property": ["r²SCAN DFPT Γ-point phonons, permittivity and Born charges with their ground state (42 atoms, 3×3×3 k-mesh): 9.8 min on 16 vCPUs (AMD EPYC).", "r²SCAN single point with band energies (42 atoms, 3×3×3 k-mesh, bands at 49 k-points): 39 s on 16 vCPUs (Intel Xeon).", "Together these used 2.8 vCPU-hours."]}}